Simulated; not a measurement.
{"formula": "Ag6Au5Zn", "space_group": "C2/m", "property": "optical response and colour of a metal", "method": {"name": "r²SCAN", "program": "dft", "known_error": "In our tests on 21 metals, its reflectance near 633 nm missed the measured one by 4 percentage points in the median, but by 19 to 28 in copper, TiN and AuAl₂, and in an earlier test by 38 in VN."}, "notes": ["The spectrum is that of independent particles, without local fields or spin–orbit coupling. The free electrons' damping isn't calculated, but taken as 0.1 eV. The transitions between bands are smeared by 0.1 eV, and their lifetimes, which would smooth peaks and dips, are left out.", "A reflectance is a flat surface's at normal incidence, and the colour is that of its mirror reflection in daylight. They and ε are means over polarisations. The film is free-standing and has that mean ε, and the sunlight is AM1.5G. The sphere is far smaller than the wavelength, and a value for a range is a mean over photon energy. The dip is the lowest clear local minimum from 390 to 750 nm, and its place is only rough.", "r²SCAN puts the filled d bands of Ag and Au too high, so any transitions from them begin too low, in a true metal by some tenths of an eV.", "The lowest plasmon is taken as the first energy at which ε₁ rises through zero with an ε₂ under 2, or under 5 if that zero is sharp."], "values": {"unscreened_plasma_energy_of_free_electrons_eV": 7.91, "least_unscreened_plasma_energy_over_polarisations_eV": 7.32, "polarisation_of_plasmon_and_onset": "in the direction in which the crystal conducts best", "lowest_plasmon_eV": null, "interband_onset_eV": null, "reflectance_percent": {"450 nm": 47, "550 nm": 90, "633 nm": 93, "650 nm": 93}, "permittivity_at_633_nm": {"ε1": -17, "ε2": 2.6}, "dip_in_reflectance": {"wavelength_nm": 420, "reflectance_percent": 30}, "interband_ε2": {"0.5 eV": 42, "0.75 eV": 28, "1 eV": 13, "1.25 eV": 7.2, "1.5 eV": 4.1, "2 eV": 1.7, "3 eV": 4.5, "5 eV": 4.2}, "plasmonic_quality_−ε1/ε2_at_633_nm": 6.3, "colour_CIELAB": {"L*": 96, "a*": -10, "b*": 30, "C*": 32}, "sunlight_absorbed_by_an_opaque_piece_percent": 15, "daylight_through_a_10_nm_film_percent": 59, "width_of_hyperbolic_range_eV": 0.0, "absorption_of_a_small_sphere_in_water_um2_per_um3": {"400 to 700 nm": 40, "700 to 1350 nm": 0.84}, "mean_interband_ε2_from_800_to_2500_nm": 17}, "structure": {"cell": {"a": 9.602, "b": 8.606, "c": 5.029, "beta": 99.32}, "sites": [["Ag", "4i", 0.2497, 0, 0.7433], ["Ag", "8j", 0.2488, 0.335, 0.7501], ["Au", "2a", 0, 0, 0], ["Au", "4g", 0, 0.3377, 0], ["Au", "4h", 0, 0.1741, 0.5], ["Zn", "2d", 0, 0.5, 0.5]], "relaxed_in": "r²SCAN", "starting_structure": "a calculated one from the Alexandria database"}, "ground_state": {"method": "r²SCAN", "program": "dft", "energy_above_hull_meV_per_atom": 29, "magnetic_order": "none"}, "notes_on_the_results": {"notes": ["The free electrons' plasma energy is 7.91 eV (8.5 perpendicular to the ab plane, 7.9 along b and 7.3 along a). The plasmon is given for light polarised in the direction in which the crystal conducts best. That polarisation's ε₁ first rises through zero at 6.18 eV, but with an ε₂ of 3.3 that is too damped to count as a plasmon. With such a loss a zero counts only if its width is under a fifth of its energy, and this one's width is more than that energy. That polarisation has no plasmon up to 23 eV.", "Up to 8 eV, the mean ε₂ of the transitions between bands has a local peak of 7.3 at 3.5 eV. For light polarised in the direction in which the crystal conducts best, the ε₂ of the transitions between bands is already over 1 at 0.3 eV, the lowest energy that is looked at, so no onset is given.", "At 633 nm, depending on the polarisation, the reflectance runs from 92 to 94%, a contrast of 2 points.", "Between 0.5 and 5 eV, a small sphere of it in water absorbs with its most prominent peak at 2.64 eV, where its cross-section for each volume is 135 μm² per μm³ and ε is −3.6 + 1.9i. The sphere's plasmon needs ε₁ near −3.5 and a small ε₂.", "From 2.96 eV to 3.43 eV, ε₁ is negative for one polarisation and positive for another, and that is the widest of several such stretches. But to count as hyperbolic it has to be larger in size than ε₂ in both, and no such range is 0.05 eV wide. Within that stretch it comes nearest at 3.01 eV, where ε is −0.49 + 5.0i at 8° from c and 0.40 + 4.3i nearly perpendicular to the bc plane.", "The remaining notes are on the crystal's structure and ground state.", "Another structure of this formula, one from Alexandria in space group Immm, lies 8 meV per atom below the crystal."]}, "run_times": {"this_property": ["r²SCAN single point with independent-particle optics (12 atoms, 320 k-points, 80-point k-mesh for the optics, 174 bands, k·p interpolation between the k-points): 86 s on 16 vCPUs (Intel Xeon)."]}}